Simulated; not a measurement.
{"formula": "PbTcO4Br", "space_group": "C2/m", "property": "orbital make-up of the electronic states", "method": {"name": "r²SCAN+rVV10, with Löwdin's projections of the states", "program": "our DFT code", "known_error": "In our tests on 61 crystals, our DFT code and VASP agreed within 0.05 eV on a centre and 1 point on a share nine times in ten, but another choice of orbitals often changes a share by 10 to 60% of itself, and typically moves a centre by 0.1 eV, or by 0.3 for an early metal's d and 0.7 for a metal's p."}, "notes": ["Our DFT code projects the states on free atoms' orbitals, made orthogonal by Löwdin's method, and our own script averages over energy, so counts and shares are approximate.", "A shell's centre is the mean energy of the middle 80% of its filled states, over all its element's atoms, and its marks are the means around their 10% and 90% points. Its count includes its share of the bonds, so a formally empty shell has one too.", "What a shell has below the lowest energy that is counted, as in the 2s bands of N, O and F, is left out, so its count can be short.", "Energies are from the valence-band top, and states are counted down to −12 eV, or −17 for Pb 6s. A shell may have gaps between its marks, so its centre is a mean and needn't be a level. Weight in a distant band can pull a mark far out, and the centre too.", "The shares of the highest filled and the lowest empty state are means over any states that are degenerate with them. Those within 0.3 eV can differ, since a flatter band nearby can outweigh that state.", "The rest of the states lies in shells that aren't named, such as most elements' outer s, or in no orbital, as between the atoms. Most metals' empty p shells aren't projected on, so their neighbours' counts and shares take in part of that weight.", "These states are calculated without spin–orbit coupling, which would split Br 4p and Pb 6p.", "The remaining notes are on the crystal's structure and ground state.", "The gap in r²SCAN+rVV10 is typically 20 to 30% too narrow, by our tests."], "structure": {"cell": {"a": 10.79, "b": 7.715, "c": 7.261, "beta": 104.55}, "sites": [["Pb", "4i", 0.2057, 0, 0.1272], ["Tc", "4i", 0.3657, 0, 0.7338], ["O", "4i", 0.28, 0, 0.5018], ["O", "4i", 0.4755, 0, 0.2562], ["O", "8j", 0.1714, 0.3216, 0.1461], ["Br", "4i", 0.0273, 0, 0.7515]], "relaxed_in": "r²SCAN+rVV10", "starting_structure": "a calculated one from the Alexandria database"}, "values": {"filled_shells": {"Pb 6s": {"electrons_per_atom": 1.9, "centre_eV": -5.68, "lower_mark_eV": -7.6, "upper_mark_eV": -0.8}, "Pb 6p": {"electrons_per_atom": 0.9, "centre_eV": -3.02, "lower_mark_eV": -6.0, "upper_mark_eV": -0.4}, "Tc 4d": {"electrons_per_atom": 4.2, "centre_eV": -5.63, "lower_mark_eV": -6.3, "upper_mark_eV": -4.7}, "O 2p": {"electrons_per_atom": 4.6, "centre_eV": -3.35, "lower_mark_eV": -6.0, "upper_mark_eV": -1.9}, "Br 4p": {"electrons_per_atom": 5.4, "centre_eV": -0.9, "lower_mark_eV": -2.8, "upper_mark_eV": -0.3}}, "shares_within_0.3_eV_of_the_valence_band_top_percent": {"Br 4p": 76, "Pb 6s": 8, "O 2p": 7, "Pb 6p": 6, "Tc 4d": 1, "the rest": 2}, "shares_within_0.3_eV_of_the_conduction_band_bottom_percent": {"Tc 4d": 47, "O 2p": 43, "Pb 6p": 4, "Br 4p": 2, "the rest": 3}, "shares_of_the_highest_filled_state_percent": {"Br 4p": 84, "Pb 6p": 5, "Pb 6s": 5, "O 2p": 3, "Tc 4d": 1, "the rest": 2}, "shares_of_the_lowest_empty_state_percent": {"Tc 4d": 48, "O 2p": 38, "Pb 6p": 8, "Br 4p": 2, "the rest": 4}}, "ground_state": {"method": "r²SCAN+rVV10", "program": "our DFT code", "energy_above_hull_meV_per_atom": 30, "magnetic_order": "none"}, "run_times": {"this_property": ["Our DFT code, r²SCAN+rVV10 single point with density of states (14 atoms, 4×4×4 k-mesh, 648-point k-mesh for the density of states): 44 s on 16 vCPUs (Intel Xeon)."]}}